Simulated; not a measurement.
{"material": "amorphous In₇₀Sn₁₈Zn₁₂ oxide", "family": "amorphous oxide semiconductors", "design": {"base": "In", "second": "Sn", "second_percent": 18, "third": "Zn", "third_percent": 12, "fourth": null, "fourth_percent": 0}, "nominal_atomic_percent": {"In": 27.67, "O": 60.47, "Sn": 7.11, "Zn": 4.74}, "method": "One cell of this glass, which learned potentials quenched from the melt and DFT then relaxed. One cell's values scatter about the glass's. Springs kept the hot anions from pairing. So fast a quench leaves more disorder than a real glass has, and the composition may really crystallise or unmix. VASP then calculated the cells in r²SCAN+rVV10 at one k-point, without spin. A cell counts as relaxed if no force is over 0.15 eV/Å. A learned potential proposes how the ions follow a strain or a field, and directions in which it slides are pinned. That can leave one cell's modulus a fifth too high. The moduli are Voigt's averages, an upper bound. Neighbours are counted within 1.32 times the cation's usual distance to its three nearest anions, and their means are over the cations. The mean bond length averages each kind of bond's median. The formation energy is from the elements' crystals and molecules, whose runs had their own cutoff and k-meshes, with no correction. The electrons' responses are plain r²SCAN's. The spectrum is of independent electrons on a finer mesh, with the empty bands raised by HSE06's shift. Tauc's line is fitted where α is 30,000 to 200,000 per cm, and no gap is given where it ends well below the cells' lowest transitions. The index is at 633 nm, from ε∞ in a finite field, with that spectrum's dispersion.", "check_against_measurements": {"summary": "Against measurements on dense films and bulk glasses of oxides and oxynitrides, this method's mean error, and its root-mean-square error in a change, were: density 1% low and 5% (45 cases); Young's modulus 18% low and 21% (29 cases); index 1% high and 3% (34 cases); dielectric constant κ 3% low and 37% (76 cases); Tauc gap 13% low and 23% (31 cases, and 1 with no value). Over amorphous materials of all sorts, they were 1% high and 2% for 50 bond lengths, and 1% high and 13% for 53 coordination numbers. No formation energy or thermal conductivity was compared.", "properties": {"density": {"bar": "met", "least_change_taken_as_resolved": "12%"}, "Young's modulus": {"bar": "missed, with an error in a change of 21% (23% among films), against a bar of 11% and 64% for predicting no change", "least_change_taken_as_resolved": "26%"}, "refractive index": {"bar": "missed, with an error in a change of 4.1% among films, against a bar of 3.5% and 19% for predicting no change", "least_change_taken_as_resolved": "7%"}, "dielectric constant κ": {"bar": "missed, with an error in a change of 37% (45% among films), against a bar of 15% and 90% for predicting no change", "least_change_taken_as_resolved": "57%"}, "mean bond length": {"bar": "missed, with an error in a change of 2.7% among films, against a bar of 2% and 22% for predicting no change", "least_change_taken_as_resolved": "4%"}, "mean coordination number": {"bar": "missed, with an error in a change of 13% (15% among films), against a bar of 10% and 69% for predicting no change", "least_change_taken_as_resolved": "17%"}}}, "atoms_in_the_cell": {"In": 28, "O": 61, "Sn": 7, "Zn": 5}, "density_g_per_cm3": 6.647, "youngs_modulus_gpa": 110.019, "mean_coordination": 5.475, "mean_bond_length_angstrom": 2.123, "formation_energy_ev_per_atom": -1.759, "bulk_modulus_gpa": 112.965, "shear_modulus_gpa": 41.123, "failures": [], "structure_from_the_learned_potential": {"cubic_cell_side_angstrom": 11.037, "positions_angstrom": {"In": [[6.336, 4.742, 4.663], [6.711, 2.857, 2.297], [7.831, 4.314, 10.173], [10.103, 10.824, 9.598], [3.149, 8.785, 6.332], [1.34, 3.513, 0.135], [5.602, 10.353, 8.375], [4.464, 7.136, 3.466], [3.856, 1.316, 0.801], [1.006, 3.998, 5.396], [1.159, 1.57, 3.202], [3.17, 1.18, 8.624], [8.222, 9.168, 0.947], [8.788, 5.394, 7.113], [10.558, 8.577, 6.358], [0.886, 9.825, 1.101], [3.645, 4.14, 2.744], [9.427, 1.532, 1.152], [9.028, 2.068, 4.376], [0.653, 0.486, 6.304], [10.627, 2.819, 8.45], [3.391, 10.096, 3.343], [2.507, 6.887, 0.799], [4.04, 1.728, 5.174], [6.584, 2.538, 7.643], [6.563, 10.363, 3.42], [9.765, 4.742, 2.648], [0.925, 5.78, 8.128]], "O": [[8.673, 10.989, 0.053], [4.359, 5.604, 8.912], [10.636, 4.334, 6.914], [5.699, 5.501, 2.691], [9.301, 9.486, 8.064], [6.222, 5.62, 10.779], [10.235, 6.933, 7.503], [11.004, 2.067, 5.079], [5.228, 10.825, 1.712], [7.728, 1.601, 5.932], [10.77, 1.834, 10.516], [9.784, 10.509, 5.52], [8.07, 3.878, 3.752], [5.248, 2.99, 3.887], [0.707, 7.811, 1.564], [6.092, 3.145, 9.594], [2.42, 0.008, 1.781], [3.128, 4.961, 0.422], [7.179, 0.639, 8.454], [3.772, 8.458, 1.89], [2.18, 0.34, 4.719], [7.361, 6.964, 7.926], [1.035, 10.177, 10.08], [2.281, 7.345, 7.616], [6.028, 8.834, 9.724], [0.214, 5.066, 1.101], [5.976, 8.355, 4.295], [6.83, 9.694, 6.621], [4.394, 5.638, 4.964], [1.5, 1.801, 7.654], [0.063, 5.342, 4.141], [0.637, 4.263, 9.444], [8.244, 3.337, 0.914], [2.563, 3.053, 4.35], [8.323, 9.415, 2.974], [4.845, 7.5, 6.922], [7.799, 1.135, 2.864], [8.871, 6.402, 1.639], [3.2, 2.616, 10.146], [7.751, 6.205, 5.418], [2.689, 6.056, 2.805], [5.852, 4.284, 6.701], [2.335, 4.744, 6.873], [4.329, 0.041, 10.199], [9.659, 8.483, 10.69], [4.677, 1.49, 7.174], [1.13, 9.63, 7.186], [2.909, 8.367, 4.409], [10.004, 0.938, 7.82], [4.981, 3.086, 1.171], [10.781, 11.034, 2.341], [10.377, 2.661, 2.642], [2.304, 2.633, 1.757], [0.052, 8.352, 4.409], [3.356, 8.277, 10.436], [4.894, 10.983, 4.482], [6.408, 8.282, 1.254], [0.997, 7.078, 9.974], [9.166, 5.907, 9.81], [3.527, 10.002, 7.976], [8.451, 3.617, 8.256]], "Sn": [[4.885, 9.307, 0.34], [4.637, 4.209, 10.396], [10.389, 6.647, 0.215], [1.989, 8.738, 9.036], [8.381, 11.008, 6.961], [6.659, 7.768, 6.1], [4.167, 5.496, 6.936]], "Zn": [[6.904, 6.379, 1.454], [10.037, 9.746, 3.657], [8.868, 7.76, 8.93], [1.048, 6.942, 3.571], [5.83, 6.936, 9.253]]}}, "structure_relaxed_by_dft": {"cubic_cell_side_angstrom": 11.014, "positions_angstrom": {"In": [[6.32, 4.726, 4.669], [6.698, 2.866, 2.301], [7.821, 4.308, 10.157], [10.074, 10.783, 9.58], [3.132, 8.787, 6.297], [1.337, 3.501, 0.129], [5.585, 10.34, 8.347], [4.46, 7.12, 3.437], [3.855, 1.312, 0.802], [1.003, 3.976, 5.385], [1.159, 1.561, 3.194], [3.136, 1.162, 8.616], [8.181, 9.165, 0.935], [8.76, 5.382, 7.087], [10.512, 8.557, 6.346], [0.896, 9.808, 1.089], [3.631, 4.122, 2.74], [9.403, 1.529, 1.151], [9.012, 2.06, 4.371], [0.65, 0.477, 6.289], [10.595, 2.807, 8.43], [3.399, 10.075, 3.339], [2.499, 6.862, 0.786], [4.037, 1.732, 5.19], [6.568, 2.534, 7.64], [6.559, 10.356, 3.443], [9.749, 4.729, 2.635], [0.915, 5.766, 8.102]], "O": [[8.621, 10.986, 0.04], [4.348, 5.585, 8.897], [10.598, 4.315, 6.885], [5.69, 5.465, 2.686], [9.269, 9.458, 8.041], [6.206, 5.604, 10.758], [10.204, 6.912, 7.489], [10.983, 2.055, 5.067], [5.227, 10.801, 1.723], [7.707, 1.613, 5.927], [10.754, 1.82, 10.496], [9.75, 10.491, 5.492], [8.062, 3.876, 3.761], [5.239, 2.975, 3.894], [0.712, 7.799, 1.56], [6.092, 3.112, 9.6], [2.417, 0.014, 1.783], [3.117, 4.944, 0.414], [7.17, 0.637, 8.445], [3.748, 8.446, 1.868], [2.176, 0.314, 4.714], [7.338, 6.938, 7.905], [1.048, 10.159, 10.047], [2.287, 7.314, 7.573], [6.04, 8.83, 9.699], [0.219, 5.063, 1.088], [5.955, 8.344, 4.279], [6.817, 9.684, 6.584], [4.393, 5.653, 4.961], [1.501, 1.815, 7.616], [0.085, 5.318, 4.114], [0.633, 4.251, 9.415], [8.242, 3.352, 0.93], [2.566, 3.035, 4.347], [8.297, 9.391, 2.964], [4.834, 7.511, 6.92], [7.786, 1.137, 2.858], [8.86, 6.404, 1.646], [3.194, 2.605, 10.122], [7.74, 6.201, 5.392], [2.694, 6.033, 2.792], [5.819, 4.272, 6.701], [2.329, 4.722, 6.855], [4.312, 0.023, 10.189], [9.652, 8.5, 10.674], [4.667, 1.476, 7.186], [1.115, 9.598, 7.177], [2.895, 8.338, 4.384], [9.989, 0.927, 7.802], [4.974, 3.078, 1.174], [10.751, 11.014, 2.315], [10.365, 2.658, 2.632], [2.299, 2.627, 1.756], [0.042, 8.323, 4.403], [3.373, 8.232, 10.387], [4.887, 10.966, 4.5], [6.383, 8.246, 1.244], [0.992, 7.074, 9.941], [9.142, 5.911, 9.808], [3.511, 9.982, 7.958], [8.429, 3.614, 8.241]], "Sn": [[4.878, 9.288, 0.331], [4.634, 4.194, 10.375], [10.369, 6.654, 0.222], [1.998, 8.71, 9.006], [8.361, 10.992, 6.945], [6.641, 7.756, 6.082], [4.141, 5.512, 6.927]], "Zn": [[6.901, 6.351, 1.459], [10.021, 9.721, 3.632], [8.836, 7.743, 8.92], [1.066, 6.93, 3.571], [5.816, 6.93, 9.241]]}}, "run_times": ["melt and quench on the learned potential PET-MAD-S 1.6 (with VASP's single points, to correct its pressure), 6 runs (101 to 102 atoms): 3,253 to 6,247 s each on 16 vCPUs (AMD EPYC).", "r²SCAN+rVV10 relaxation in VASP, 6 runs (101 to 102 atoms): 966 to 2,707 s each on 16 vCPUs (AMD EPYC).", "r²SCAN response to a field in VASP, 4 runs (101 to 102 atoms): 2,043 to 3,394 s each on 16 vCPUs (AMD EPYC).", "r²SCAN+rVV10 force constants in VASP, 4 runs (101 to 102 atoms): 1,265 to 2,723 s each on 16 vCPUs (AMD EPYC, Intel Xeon).", "r²SCAN+rVV10 elastic constants in VASP, 6 runs (101 to 102 atoms): 2,323 to 3,869 s each on 16 vCPUs (AMD EPYC, Intel Xeon).", "HSE06 levels in VASP, 4 runs (101 to 102 atoms): 300 to 469 s each on 16 vCPUs (AMD EPYC).", "r²SCAN optical spectrum in VASP, 4 runs (101 to 102 atoms): 1,347 to 1,659 s each on 16 vCPUs (AMD EPYC, Intel Xeon)."]}